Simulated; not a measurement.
{"formula": "SrMg5Al2", "space_group": "Immm", "property": "Bader charges", "method": {"name": "r²SCAN, with Bader's analysis of the density", "program": "our DFT code", "known_error": "In our tests on over 100 crystals, our DFT code's and VASP's mean charges of an element differed by 0.01 e in the median, and by about 0.3 e at most, in perchlorates, where our DFT code's match a calculation with all the electrons."}, "notes": ["A Bader charge is not an oxidation state: in a salt it's usually smaller, and in an alloy it also counts how the atoms share the space.", "Our own script averages the atoms' charges, and gives any maximum of the density on a bond between two like atoms of a non-metal or metalloid to those atoms.", "Electrons between the atoms, as in an electride, count as an atom's unless the density has a maximum there."], "values": {"mean_charges_e": {"Sr": 1.34, "Mg": 1.08, "Al": -3.37}, "mean_basin_volumes_Å3": {"Sr": 23.0, "Mg": 13.0, "Al": 56.7}}, "structure": {"cell": {"a": 4.486, "b": 8.355, "c": 10.748}, "sites": [["Sr", "2a", 0, 0, 0], ["Mg", "2d", 0.5, 0, 0.5], ["Mg", "8l", 0, 0.1812, 0.3447], ["Al", "4j", 0.5, 0, 0.2408]], "relaxed_in": "r²SCAN", "starting_structure": "a calculated one from the Alexandria database"}, "ground_state": {"method": "r²SCAN", "program": "our DFT code", "energy_above_hull_meV_per_atom": 34, "magnetic_order": "none"}, "run_times": {"this_property": ["Our DFT code, r²SCAN single point with Bader charges (8 atoms, 540 k-points): 21 s on 4 vCPUs (AMD EPYC)."]}}